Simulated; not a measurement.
{"formula": "TlRuH2Cl8", "space_group": "P-1", "property": "magnetic ground state among collinear orders", "method": {"name": "r²SCAN+rVV10", "program": "dft", "known_error": "On insulators without a U in our tests, it told rightly whether a magnet has a net moment or is an antiferromagnet in 124 of 135, missed measured ordered moments by 0.4 μB on average, and gave an order to 9 of 22 that really have none. Its competing phases and elements may have used any of our builds. Put on one zero, their energies agreed within 0.13 meV per atom in nine of ten, but about one magnetic run in fifty ended in another state."}, "notes": ["The moments are spins alone, and a site's is that within a sphere whose radius is about 0.4 of its atom's shortest bond. That holds only a third to three quarters of a 4d or 5d ion's spin.", "A label such as Cl3 counts that element's sites, in the structure's order.", "The values with spin–orbit coupling rest on a further run, with no atom moved and the spins started along c. All the others leave it out.", "Without a U, the gap in r²SCAN+rVV10 of a compound with moments on an open d shell can be several times too narrow.", "The magnetic orders were compared without spin–orbit coupling, which is strong on Ru, and can change which is lowest."], "caution": "Some of these results are doubtful; see the notes after them.", "values": {"magnetic_order": "antiferromagnetic", "kind_of_order_is_decided_in_this_method": true, "net_moment_μB_per_formula_unit": 0.0, "site_moments_μB": {"Ru": [0.73, -0.73], "Cl3": [0.03, -0.03]}, "with_spin_orbit": {"sizes_of_spin_moments_μB": {"Ru": 0.72}}, "without_it_on_the_same_k_points": {"sizes_of_spin_moments_μB": {"Ru": 0.73}}, "list_of_orders": [{"order": "the ground state's order (spins opposed in all of the Ru–Ru pairs at 5.96 Å, all at 6.26 Å and all at 7.35 Å)", "energy_meV_per_magnetic_atom": -5.9}, {"order": "spins opposed in none of the Ru–Ru pairs at 5.96 Å, all at 6.26 Å and all at 7.35 Å", "energy_meV_per_magnetic_atom": -4.2}, {"order": "spins opposed in all of the Ru–Ru pairs at 5.96 Å, all at 6.26 Å and none at 7.35 Å", "energy_meV_per_magnetic_atom": -4.1}, {"order": "spins opposed in all of the Ru–Ru pairs at 5.96 Å, none at 6.26 Å and all at 7.35 Å", "energy_meV_per_magnetic_atom": -3.1}, {"order": "parallel spins", "energy_meV_per_magnetic_atom": 0}]}, "structure": {"cell": {"a": 5.954, "b": 6.263, "c": 7.353, "alpha": 88.01, "beta": 88.27, "gamma": 84.94}, "sites": [["Tl", "1a", 0, 0, 0], ["Ru", "1b", 0, 0, 0.5], ["H", "2i", 0.2561, 0.3168, 0.2223], ["Cl", "2i", 0.2183, 0.817, 0.274], ["Cl", "2i", 0.2355, 0.8426, 0.727], ["Cl", "2i", 0.2277, 0.2857, 0.4683], ["Cl", "2i", 0.2764, 0.332, 0.0319]], "relaxed_in": "r²SCAN+rVV10", "starting_structure": "a calculated one from the Alexandria database"}, "ground_state": {"method": "r²SCAN+rVV10", "program": "dft", "energy_above_hull_meV_per_atom": 17}, "notes_on_the_results": {"notes": ["By their coarse meshes of k-points, the list's energies can be several meV off.", "Spins are opposed in all of the Ru–Ru pairs at 5.95 Å and in all at 6.26 Å. The spins form alternating (111) layers, 3.9 Å apart.", "This is the lowest state found from 13 collinear starts. The list's distances and energies, per Ru, are from rougher runs with fewer k-points, on the structure relaxed from parallel spins. With the two compared states relaxed and with the full k-points, this state lies 5.9 meV per Ru below parallel spins. The list leaves out further states, from −2.9 up."]}}